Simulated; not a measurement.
{"formula": "InSe3", "space_group": "P1", "property": "Seebeck coefficient against doping and temperature", "of": {"carriers": "electrons"}, "method": {"name": "Boltzmann equation at a constant relaxation time, on HSE06's bands with spin–orbit coupling, as our own script fitted them to its levels and r²SCAN's", "program": "The DFT code and BoltzTraP2 26.3.1", "known_error": "In our tests on 16 doped crystals with gaps under 1 eV in r²SCAN, it missed 66 measured coefficients by 20 μV/K in the median, and nine in ten by under 70."}, "notes": ["BoltzTraP2 interpolated the bands from 619 k-points that symmetry leaves distinct, and misses further points near the edges by about 1 meV.", "Each mass is that of one parabolic band with as many electrons and the same conductivity or Seebeck coefficient.", "The values without an axis are for grains of all orientations side by side. In so low a symmetry the axes are the conductivity's principal ones, which are found anew at each doping and temperature.", "While one sign of carrier conducts, the coefficient depends on how the relaxation time changes with energy, and not on its length. The second set of values has scattering in proportion to the density of states, which in doped crystals missed measurements by more, nearly always falling short, and sometimes had the wrong sign.", "The highest power factor is sought among the dopings of 10¹⁷ to 10²¹ per cm³ that give the coefficient the carriers' own sign, and leave the Fermi level within 0.5 eV of the gap.", "Doping only moves the Fermi level in the static crystal's bands, which is crude at 10²¹ per cm³. Phonon drag and polarons are left out, and whether the crystal can be so doped or so heated isn't calculated."], "caution": "The crystal's structure or ground state is in some doubt; see the notes after the results.", "values": {"net_doping_per_cm3": [1e+18, 1e+19, 1e+20, 1e+21], "seebeck_coefficient_microvolt_per_K": {"300 K": [-457, -262, -98, -24], "600 K": [-551, -354, -172, -46], "900 K": [-607, -411, -221, -67]}, "seebeck_coefficient_with_scattering_by_density_of_states_microvolt_per_K": {"300 K": [-408, -215, -56, -14], "600 K": [-491, -294, -112, -22], "900 K": [-543, -346, -158, -30]}, "seebeck_coefficient_by_axis_microvolt_per_K": {"best conducting": {"300 K": [-453, -258, -94, -21], "600 K": [-544, -348, -166, -41], "900 K": [-600, -403, -214, -61]}, "second": {"300 K": [-467, -271, -103, -28], "600 K": [-562, -366, -184, -56], "900 K": [-622, -425, -235, -80]}, "third": {"300 K": [-482, -287, -115, -26], "600 K": [-578, -380, -193, -50], "900 K": [-630, -435, -243, -73]}}, "conductivity_over_relaxation_time_1e18_per_ohm_m_s": {"300 K": [0.057, 0.57, 5.2, 33], "600 K": [0.051, 0.5, 4.7, 31], "900 K": [0.045, 0.44, 4.2, 29]}, "conductivity_over_relaxation_time_by_axis_1e18_per_ohm_m_s": {"best conducting": {"300 K": [0.13, 1.3, 11, 63], "600 K": [0.11, 1.1, 9.9, 60], "900 K": [0.093, 0.93, 8.7, 56]}, "second": {"300 K": [0.03, 0.3, 3.0, 23], "600 K": [0.029, 0.29, 2.8, 22], "900 K": [0.027, 0.27, 2.6, 21]}, "third": {"300 K": [0.012, 0.13, 1.4, 13], "600 K": [0.014, 0.14, 1.4, 12], "900 K": [0.014, 0.14, 1.3, 11]}}, "undoped_seebeck_coefficient_microvolt_per_K": {"900 K": -447}, "undoped_seebeck_coefficient_with_scattering_by_density_of_states_microvolt_per_K": {"900 K": -746}, "undoped_seebeck_coefficient_by_axis_microvolt_per_K": {"best conducting": {"900 K": -516}, "second": {"900 K": -610}, "third": {"900 K": 39}}, "undoped_conductivity_over_relaxation_time_1e18_per_ohm_m_s": {"900 K": 0.0019}, "undoped_conductivity_over_relaxation_time_by_axis_1e18_per_ohm_m_s": {"best conducting": {"900 K": 0.0037}, "second": {"900 K": 0.001}, "third": {"900 K": 0.00086}}, "undoped_carriers_of_each_sign_per_cm3": {"900 K": 3.2e+16}, "fermi_level_above_the_conduction_band_bottom_eV": {"300 K": [-0.07, -0.01, 0.09, 0.35], "600 K": [-0.21, -0.08, 0.06, 0.34], "900 K": [-0.36, -0.18, 0.01, 0.33]}, "conductivity_mass_in_electron_masses": {"300 K": [0.5, 0.5, 0.54, 0.85], "600 K": [0.56, 0.56, 0.6, 0.9], "900 K": [0.63, 0.64, 0.67, 0.96]}, "seebeck_mass_in_electron_masses": {"300 K": [0.75, 0.75, 0.76, 0.78], "600 K": [0.78, 0.78, 0.81, 0.77], "900 K": [0.81, 0.81, 0.83, 0.77]}, "highest_power_factor_over_relaxation_time_1e10_W_per_m_K2_s": {"300 K": 5.3, "600 K": 14, "900 K": 23}, "doping_at_that_power_factor_per_cm3": {"300 K": 5e+19, "600 K": 2e+20, "900 K": 3e+20}, "seebeck_coefficient_at_that_power_factor_microvolt_per_K": {"300 K": -145, "600 K": -137, "900 K": -154}, "gap_of_these_bands_eV": 1.4}, "structure": {"cell": {"a": 4.102, "b": 7.622, "c": 8.078, "alpha": 67.22, "beta": 84, "gamma": 81}, "sites": [["In", "1a", 0, 0, 0], ["In", "1a", 0.4339, 0.4613, 0.7293], ["Se", "1a", 0.2597, 0.8247, 0.5396], ["Se", "1a", 0.4144, 0.5359, 0.2465], ["Se", "1a", 0.4706, 0.2672, 0.5252], ["Se", "1a", 0.5559, 0.9015, 0.8641], ["Se", "1a", 0.9059, 0.3609, 0.9621], ["Se", "1a", 0.9793, 0.7258, 0.347]], "relaxed_in": "r²SCAN+rVV10", "starting_structure": "a calculated one from the Alexandria database"}, "ground_state": {"method": "r²SCAN+rVV10", "program": "dft", "energy_above_hull_meV_per_atom": 85, "magnetic_order": "none"}, "notes_on_the_results": {"notes": ["The bands are r²SCAN's, corrected by a fit to HSE06's own levels at 42 k-points. Near the edges the fit misses a point that is left out of it by about 6 meV, on average.", "The bands have a gap of 1.40 eV, against a gap of 0.91 eV in r²SCAN with spin–orbit coupling.", "Within 0.3 eV of their bottom, the conduction bands have minima at the zone-boundary point k = (0, 0, 0.5) (one valley). Here k is in the reciprocal axes of the conventional cell. Valleys with a barrier of under 15 meV between them count as one.", "The undoped values hang on the gap, and the coefficient above all on the assumption that electrons and holes have the same relaxation time. At 900 K they hold only for a perfect crystal, since a real one's defects can outnumber so few carriers. At 300 and 600 K the gap is too wide for the sums to give them.", "The remaining notes are on the crystal's structure and ground state.", "Another structure of this formula, one from Alexandria in space group P1 too but with its atoms arranged differently, lies 22 meV per atom below the crystal.", "At its size, the gap in r²SCAN+rVV10 is typically 20 to 40% too narrow, by our tests, and can be under half the real one."]}, "run_times": {"this_property": ["r²SCAN single point (8 atoms, 48 k-points): 16 s on 4 vCPUs (AMD EPYC).", "r²SCAN single point (8 atoms, 180 k-points): 14 s on 16 vCPUs (AMD EPYC).", "r²SCAN single point with band energies (8 atoms, 96 k-points, bands at 298 k-points): 22 s on 16 vCPUs (AMD EPYC).", "r²SCAN single point with band energies (8 atoms, 96 k-points, bands at 22 k-points): 32 s on 4 vCPUs (AMD EPYC).", "r²SCAN+SOC single point with band energies, 9 runs (8 atoms, 96 k-points): from 26 s (bands at 16 k-points) to 64 s (bands at 98 k-points) on 16 vCPUs (AMD EPYC), summing to 6.8 min.", "Gaussian-process model of a hybrid's correction to the bands, 3 runs: 2 to 3 s each on 4 vCPUs (AMD EPYC), summing to 8 s.", "HSE06+SOC single point with band energies, 2 runs (8 atoms, 16 k-points, light settings): 2.5 min (bands at 12 k-points) and 2.9 min (bands at 18 k-points) on 16 vCPUs (AMD EPYC).", "BoltzTraP2, band interpolation and Boltzmann transport (8 atoms, 12 bands, 619 irreducible k-points): 10 s on 4 vCPUs (AMD EPYC).", "BoltzTraP2, band interpolation and search for valleys (8 atoms, 12 bands, 619 irreducible k-points): 6 s on 4 vCPUs (AMD EPYC).", "Together these used 3.5 vCPU-hours."]}}